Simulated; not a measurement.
{"formula": "Lu2TiO5", "space_group": "C2/c", "property": "band gap under pressure", "method": {"name": "r²SCAN, from cells of slightly less and more volume with the shape and atoms relaxed, at 0 K", "program": "dft", "known_error": "In our tests of r²SCAN on nine mostly stiff crystals without moments, the gap's dE/d ln V was on average 1.0 eV from the measured one and its dE/dP 7 meV per GPa, though a soft crystal's error per GPa can be many times that."}, "notes": ["The remaining notes are on the crystal's structure and ground state.", "In a wide-gap oxide of Ti, V, Nb, Ta, Mo or W, the gap in r²SCAN is typically 0 to 15% below the measured edge of absorption, by our tests."], "caution": "The crystal's structure or ground state is in some doubt; see the notes after the results.", "values": {"gap_slope_with_pressure_meV_per_GPa": 12.5, "gap_slope_with_log_volume_eV": -2.0, "least_direct_gap_slope_with_log_volume_eV": -2.51, "hydrostatic_bulk_modulus_GPa": 160}, "structure": {"cell": {"a": 11.428, "b": 5.192, "c": 7.387, "beta": 113.73}, "sites": [["Lu", "8f", 0.1395, 0.489, 0.2552], ["Ti", "4a", 0, 0, 0], ["O", "4e", 0, 0.169, 0.25], ["O", "8f", 0.0741, 0.3188, 0.9584], ["O", "8f", 0.1704, 0.1501, 0.6405]], "relaxed_in": "r²SCAN", "starting_structure": "a calculated one from the Alexandria database"}, "ground_state": {"method": "r²SCAN", "program": "dft", "energy_above_hull_meV_per_atom": 65, "band_gap_eV": 3.31, "magnetic_order": "none"}, "notes_on_the_results": {"notes": ["With 2% less and more volume (steps of 0.02 in ln V), and the shape and atoms relaxed, the pressure changes by +3.29 and −3.10 GPa, which is a bulk modulus of 160 GPa. Each 1% of volume changes a by 0.17%, b by 0.35% and c by 0.45%, and the angles too.", "The r²SCAN gap changes by +40 meV when squeezed and by −40 meV when stretched, so dE/d ln V is −2.00 eV and dE/dP is 12.5 meV per GPa.", "The least direct gap changes by +53 meV when squeezed and by −47 meV when stretched, so its dE/d ln V is −2.51 eV and its dE/dP is 15.7 meV per GPa.", "The remaining notes are on the crystal's structure and ground state.", "The crystal lies 65 meV per atom above another structure of this formula, one from the Materials Project in space group Pnma."]}, "run_times": {"this_property": ["r²SCAN relaxation in a fixed cell, 7 runs (16 atoms, 200 k-points): from 16 s (4 steps) to 26 s (5 steps) on 16 vCPUs (AMD EPYC), summing to 2.3 min.", "r²SCAN single point with band energies, 3 runs (16 atoms, 60 k-points, bands at 53 k-points): 8 to 11 s each on 16 vCPUs (AMD EPYC), summing to 28 s.", "Together these used 44 vCPU-minutes."]}}